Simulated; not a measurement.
{"formula": "Rb2MoCl6", "space_group": "R-3m", "property": "magnetic ordering temperature, exchange couplings and magnons", "method": {"name": "r²SCAN+U+rVV10 (U = 2.7 eV on Mo) fit to collinear orders' energies, with a classical Monte Carlo", "program": "The DFT code and UppASD 6.0.2", "known_error": "On oxides and fluorides with a U it was mostly too low, and came within a quarter of the measured ordering temperature for 7 of 9 in our first test but only 1 of 11 in a second, where it gave 0.1 to 2 times the measured one, and it was far too high for a ferromagnetic iodide."}, "notes": ["These values belong to the calculated collinear order, which may well not be the real one, and another order would have others.", "The couplings are from the energies of collinear orders, with the relaxed crystal held. 12 runs were made, in cells of up to 36 atoms. The k-meshes have 32 to 64 points.", "The model leaves out anisotropy, which can hold a collinear order against a small gain.", "The Curie–Weiss temperature is much rougher than an ordering temperature, and can have the wrong sign where couplings compete.", "A coupling's neighbours are the number of such pairs that an atom of its first site has, on average.", "With the same couplings, quantum spins S would have mean-field and Curie–Weiss temperatures (S + 1)/S times as large as these classical ones.", "With a U the couplings and magnons may still be too strong. Classical spins order too low, which can hide that in the temperature.", "The remaining notes are on the crystal's structure and ground state.", "r²SCAN+U+rVV10 can choose the wrong magnetic order, or give one to a crystal that really has none.", "With a U, an order of the d orbitals can distort a crystal far more than it really does."], "caution": "Some of these results are doubtful; see the notes after them.", "structure": {"cell": {"a": 7.001, "c": 17.233}, "sites": [["Rb", "6c", 0, 0, 0.2499], ["Mo", "3a", 0, 0, 0], ["Cl", "18h", 0.161, 0.839, 0.0807]], "relaxed_in": "r²SCAN+U+rVV10 (U = 2.7 eV on Mo)", "starting_structure": "a calculated one, made by putting other elements into a structure from the Materials Project or the Crystallography Open Database and relaxing it with the learned potential PET-OMat"}, "values": {"neel_temperature_K": null, "mean_field_temperature_K": null, "curie_weiss_temperature_K": -1.2, "model_keeps_the_order": false, "magnon_bandwidth_meV": null, "mean_spins_with_what_they_induce_μB": {"Mo": 2.0}, "chief_couplings": [{"pair": "Mo–Mo", "distance_Å": 7.0, "neighbours": 6, "spins": "67% opposed", "J_meV": -0.22}, {"pair": "Mo–Mo", "distance_Å": 7.02, "neighbours": 6, "spins": "33% opposed", "J_meV": 0.16}, {"pair": "Mo–Mo", "distance_Å": 9.92, "neighbours": 6, "spins": "opposed", "J_meV": 0.01}]}, "measured": ["Measured on Rb2MoCl6 (Fm-3m): Curie-Weiss temperature -176 K."], "ground_state": {"method": "r²SCAN+U+rVV10", "program": "dft", "energy_above_hull_meV_per_atom": 0, "magnetic_order": "antiferromagnetic", "kind_of_order_is_decided_in_this_method": false}, "notes_on_the_results": {"notes": ["They are fitted to E = −Σ J e·e over pairs of unit vectors, so a positive J favours parallel spins. There are 5 couplings, out to 9.9 Å, which take in those of longer bonds. The fit misses the energies by 0.01 meV per spin, where those energies span 1.5 meV per spin.", "All of one atom's couplings add up to: Mo +0.69 meV. In such a sum each counts as positive where it favours this order. In the model, parallel spins lie 0.50 meV per spin above this order, with the structure held.", "Cooled in UppASD, the model ends in a spiral or canted state, 0.03 meV per spin below this order. That gain is 8.5% of the cooled state's energy. In that state the Mo–Mo pairs at 7.00 Å that are parallel in this order have a mean cosine of −0.14, and the Mo–Mo pairs at 7.00 Å that are opposed in this order have a mean cosine of −0.56.", "In a classical Monte Carlo (UppASD) the cooled state orders at 0.99 K, against 2.9 K in mean field. Since that state isn't the collinear order that was calculated, neither of its temperatures is given as a value.", "The remaining notes are on the crystal's structure and ground state.", "The crystal's structure is within 0.1 Å of space group Fm-3m.", "The crystal's relaxation began in space group Fm-3m with 9 atoms in the primitive cell, and didn't keep that symmetry.", "The magnetic order is undecided, since the lowest states are too close to rank with confidence. The spins lie 7.0 Å or more apart and hardly couple, so they would be paramagnetic at all but the lowest temperatures.", "The gap depends on the order: in r²SCAN+U+rVV10 and on the same k-points, another state, with a net moment of 2.0 μB per formula unit, has a gap that is 0.24 eV narrower.", "The gap in r²SCAN+U+rVV10 may be too narrow, but a U on Mo or W can also open a gap in a crystal that is really a metal."]}, "run_times": {"this_property": ["r²SCAN+U+rVV10 single point, 12 runs (spin-polarised): from 21 s (18 atoms, 64 k-points) to 71 s (36 atoms, 36 k-points) on 16 vCPUs (Intel Xeon), summing to 11 min.", "UppASD, classical Heisenberg Monte Carlo temperature scan with the model's ground state (2 spins and 18 couplings per cell, supercells of some thousands of spins): 28 s on 16 vCPUs (AMD EPYC).", "Together these used 3.0 vCPU-hours."]}}